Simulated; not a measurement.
{"material": "amorphous Mo₆₄Si₂₀Au₁₆", "family": "amorphous metals", "design": {"base": "Mo", "second": "Au", "second_percent": 16, "third": "Si", "third_percent": 20, "fourth": null, "fourth_percent": 0}, "nominal_atomic_percent": {"Au": 16.0, "Mo": 64.0, "Si": 20.0}, "method": "One cell of this glass, which learned potentials quenched from the melt and DFT then relaxed. One cell's values scatter about the glass's. So fast a quench leaves more disorder than a real glass has, and the composition may really crystallise or unmix. VASP then calculated the cells in r²SCAN at one k-point, without spin. A cell counts as relaxed if no force is over 0.15 eV/Å. For the moduli, our DFT code relaxed the atoms of this cell further, to a tolerance of 0.01 eV/Å, in r²SCAN at one k-point, at VASP's volume and with spin treated as in VASP. No atom moved by more than 0.02 Å. Our DFT code then relaxed the atoms again under each of six strains, at ±1%. A cell gives no moduli if an atom then moves by over 0.15 Å. One k-point is coarse for a metal, so a finer mesh could move the moduli either way. The moduli are Voigt's averages, an upper bound. Neighbours are counted within the mean of their solid-angle shells, and their means are over the atoms. The mean bond length averages each kind of bond's median. The formation energy is from the elements' crystals and molecules, whose runs had their own cutoff and k-meshes, with no correction.", "check_against_measurements": {"summary": "Against measurements on amorphous metals, this method's mean error, and its root-mean-square error in a change, were: density 3% high and 9% (31 cases); Young's modulus 9% low and 17% (58 cases, and 2 with no value). Over amorphous materials of all sorts, they were 1% high and 2% for 50 bond lengths, and 1% high and 13% for 53 coordination numbers. No formation energy or thermal conductivity was compared. Magnetisations were compared almost only for alloys rich in Fe, Co and Ni. The spins start parallel, so a dilute alloy can keep a moment here and really be no ferromagnet, as Co₄₅Y₅₅ did, with 0.12 T. Moduli for which DFT relaxed the atoms under strain, as here, weren't compared with measurements. In those that were, a learned potential proposed how the atoms shift, which relaxes them less fully, and so gives stiffer values. So this record's method is probably further below measured moduli, on average, than that comparison shows.", "properties": {"density": {"bar": "missed, with an error in a change of 9%, against a bar of 5.5% and 80% for predicting no change", "least_change_taken_as_resolved": "10%"}, "Young's modulus": {"bar": "unchecked", "least_change_taken_as_resolved": "22%"}}}, "atoms_in_the_cell": {"Au": 16, "Mo": 64, "Si": 20}, "density_g_per_cm3": 10.376, "youngs_modulus_gpa": 140.796, "mean_coordination": 12.26, "mean_bond_length_angstrom": 2.802, "formation_energy_ev_per_atom": 0.08, "bulk_modulus_gpa": 201.367, "shear_modulus_gpa": 50.885, "failures": [], "structure_from_the_learned_potential": {"cubic_cell_side_angstrom": 11.648, "positions_angstrom": {"Au": [[1.075, 7.566, 4.449], [4.202, 7.582, 0.182], [4.89, 8.689, 9.277], [2.12, 7.962, 9.328], [2.953, 5.437, 10.126], [3.953, 3.878, 5.979], [10.792, 4.689, 7.851], [1.386, 5.132, 6.222], [9.502, 2.035, 7.537], [11.086, 7.241, 7.034], [2.912, 9.88, 2.72], [2.291, 3.357, 8.383], [6.576, 2.745, 10.002], [3.435, 4.846, 1.176], [1.715, 1.299, 4.143], [5.683, 5.232, 11.165]], "Mo": [[1.756, 1.192, 10.554], [1.13, 11.567, 1.283], [11.062, 2.633, 0.659], [9.016, 10.922, 3.816], [5.127, 4.352, 8.504], [6.89, 4.396, 1.887], [4.539, 1.759, 8.215], [6.674, 0.193, 5.042], [3.876, 6.372, 7.682], [2.029, 2.516, 1.649], [8.689, 4.11, 5.935], [0.595, 9.843, 6.712], [8.204, 4.545, 8.683], [6.757, 2.229, 6.935], [7.093, 8.013, 10.956], [3.743, 6.89, 5.188], [4.728, 9.697, 4.912], [1.119, 8.373, 1.106], [11.235, 0.017, 8.526], [7.528, 9.328, 5.672], [8.892, 11.061, 6.977], [4.281, 0.91, 5.73], [9.09, 3.301, 3.183], [5.033, 5.227, 3.468], [2.118, 4.538, 3.691], [7.408, 1.303, 2.673], [0.539, 5.65, 1.17], [9.071, 1.571, 10.213], [10.463, 10.027, 1.429], [6.841, 7.114, 1.718], [5.746, 10.847, 7.358], [6.64, 6.455, 8.792], [10.274, 9.019, 5.12], [8.646, 8.011, 3.325], [9.593, 5.475, 1.885], [10.367, 5.733, 4.559], [8.338, 6.866, 6.342], [11.212, 0.368, 5.755], [6.285, 7.465, 4.433], [11.326, 2.601, 9.621], [0.292, 10.27, 3.655], [7.607, 9.002, 8.376], [5.193, 10.063, 1.012], [4.764, 0.416, 2.975], [6.304, 5.276, 6.24], [9.448, 7.077, 9.372], [6.311, 0.789, 0.251], [8.364, 3.261, 0.334], [9.234, 0.678, 1.075], [5.074, 2.628, 1.545], [2.26, 0.557, 7.341], [2.703, 9.997, 11.472], [3.867, 2.718, 10.802], [4.189, 11.466, 9.785], [11.117, 3.206, 5.2], [6.38, 3.064, 4.435], [11.632, 9.501, 10.529], [10.478, 4.852, 10.735], [7.241, 0.419, 8.864], [10.757, 1.152, 3.17], [3.39, 9.653, 7.112], [7.872, 9.9, 1.124], [9.101, 10.295, 10.37], [9.722, 7.653, 0.379]], "Si": [[1.401, 3.784, 11.131], [0.232, 6.995, 10.647], [10.164, 9.261, 8.196], [10.994, 7.654, 2.696], [5.646, 7.977, 6.859], [1.852, 10.551, 9.121], [8.133, 5.734, 11.257], [2.536, 6.685, 2.589], [6.623, 9.959, 3.242], [3.663, 0.615, 0.62], [6.464, 10.343, 10.434], [11.061, 0.26, 11.084], [11.585, 3.807, 2.829], [7.814, 5.512, 3.968], [3.802, 2.716, 3.779], [4.573, 7.989, 2.731], [2.363, 10.775, 5.085], [1.884, 7.603, 6.83], [8.838, 1.583, 5.063], [0.445, 2.261, 7.244]]}}, "structure_relaxed_by_dft": {"cubic_cell_side_angstrom": 11.64, "positions_angstrom": {"Au": [[1.056, 7.492, 4.406], [4.08, 7.514, 0.15], [4.812, 8.671, 9.342], [2.074, 7.958, 9.259], [2.923, 5.471, 10.107], [3.928, 3.778, 5.996], [10.709, 4.676, 7.854], [1.324, 5.085, 6.142], [9.449, 2.008, 7.485], [11.036, 7.19, 7.05], [2.938, 9.901, 2.712], [2.262, 3.415, 8.32], [6.541, 2.667, 10.034], [3.502, 4.846, 1.139], [1.815, 1.28, 4.135], [5.766, 5.193, 11.132]], "Mo": [[1.781, 1.227, 10.607], [1.173, 11.546, 1.281], [11.078, 2.653, 0.661], [9.036, 10.903, 3.767], [5.058, 4.354, 8.531], [6.912, 4.424, 1.964], [4.505, 1.788, 8.25], [6.692, 0.199, 5.207], [3.837, 6.344, 7.623], [2.033, 2.545, 1.666], [8.622, 4.115, 5.954], [0.543, 9.793, 6.863], [8.127, 4.566, 8.687], [6.675, 2.55, 7.059], [7.116, 8.038, 10.93], [3.732, 6.924, 5.153], [4.724, 9.729, 4.825], [1.127, 8.386, 1.113], [11.208, 0.046, 8.564], [7.534, 9.37, 5.653], [9.075, 10.919, 6.949], [4.3, 0.81, 5.788], [9.049, 3.274, 3.189], [4.982, 5.197, 3.502], [2.128, 4.457, 3.629], [7.351, 1.167, 2.704], [0.518, 5.648, 1.216], [9.095, 1.614, 10.171], [10.522, 10.017, 1.369], [6.808, 7.162, 1.707], [5.614, 10.758, 7.432], [6.606, 6.502, 8.751], [10.241, 9.006, 5.17], [8.621, 8.004, 3.312], [9.631, 5.452, 1.886], [10.34, 5.696, 4.506], [8.29, 6.869, 6.308], [11.324, 0.283, 5.747], [6.251, 7.486, 4.403], [11.366, 2.617, 9.573], [0.276, 10.206, 3.626], [7.615, 8.991, 8.296], [5.242, 9.933, 0.962], [4.819, 0.461, 2.969], [6.197, 5.316, 6.235], [9.346, 7.018, 9.366], [6.467, 0.687, 0.274], [8.31, 3.253, 0.351], [9.291, 0.783, 1.125], [5.185, 2.612, 1.447], [2.258, 0.591, 7.346], [2.718, 9.997, 11.432], [3.805, 2.749, 10.788], [4.19, 11.456, 9.771], [11.034, 3.213, 5.189], [6.411, 3.076, 4.429], [0.043, 9.574, 10.552], [10.5, 4.856, 10.751], [7.306, 0.42, 8.681], [10.787, 1.123, 3.203], [3.379, 9.624, 7.047], [7.909, 9.888, 1.108], [9.093, 10.44, 10.409], [9.702, 7.683, 0.396]], "Si": [[1.382, 3.833, 11.125], [0.215, 7.029, 10.641], [10.174, 9.192, 8.328], [10.975, 7.673, 2.702], [5.609, 8.01, 6.849], [1.856, 10.562, 9.095], [8.144, 5.732, 11.343], [2.568, 6.658, 2.583], [6.639, 10.058, 3.226], [3.751, 0.592, 0.613], [6.488, 10.333, 10.31], [11.081, 0.32, 11.118], [11.567, 3.751, 2.828], [7.813, 5.53, 4.019], [3.882, 2.696, 3.751], [4.537, 7.985, 2.682], [2.259, 10.725, 5.118], [1.825, 7.566, 6.776], [8.878, 1.541, 5.07], [0.418, 2.244, 7.199]]}}, "run_times": ["tight r²SCAN relaxation in our DFT code, 6 runs (100 atoms): 41 to 60 s each on 16 vCPUs (AMD EPYC, Intel Xeon).", "r²SCAN relaxations in our DFT code at a strain of each sign, 31 runs (100 atoms): 60 to 228 s each on 16 vCPUs (AMD EPYC, Intel Xeon)."]}